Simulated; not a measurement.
{"formula": "Tl2U3Se6", "space_group": "C2/m", "property": "altermagnetism and spin splitting", "method": {"name": "r²SCAN+rVV10", "program": "dft", "known_error": "Its classing of a given order agreed with a second analysis for all 137 antiferromagnets in our tests, so it is as sure as the calculated order and structure."}, "notes": ["These values belong to the calculated collinear order, which may well not be the real one, and another order would have others.", "The values leave out spin–orbit coupling.", "The remaining notes are on the crystal's structure and ground state.", "A partly filled 5f shell has several states in r²SCAN, and a calculation can end in one that is up to 0.1 eV per atom above the lowest, with another gap and another ranking of the magnetic orders.", "The moments on uranium are the spins alone, without the orbital moment, which opposes the spin and is usually as large or larger. The real moments on uranium, and their order, may be quite different, or they may vanish.", "r²SCAN puts the filled 5f levels of uranium too high and the empty ones too low, which can close a gap.", "r²SCAN+rVV10 can give a metal moments that are too large, or that the real one lacks, and can choose the wrong order."], "caution": "The crystal's structure or ground state is in some doubt; see the notes after the results.", "values": {"is_altermagnet": false, "largest_spin_moment_within_a_sphere_μB": 2.41}, "structure": {"cell": {"a": 7.222, "b": 12.488, "c": 8.118, "beta": 107.31}, "sites": [["Tl", "4g", 0, 0.1668, 0], ["U", "2c", 0, 0, 0.5], ["U", "4h", 0, 0.3335, 0.5], ["Se", "4i", 0.2635, 0, 0.2896], ["Se", "8j", 0.236, 0.1667, 0.7097]], "relaxed_in": "r²SCAN+rVV10", "starting_structure": "a calculated one from the Alexandria database"}, "ground_state": {"method": "r²SCAN+rVV10", "program": "dft", "energy_above_hull_meV_per_atom": 35, "magnetic_order": "antiferromagnetic", "kind_of_order_is_decided_in_this_method": false}, "notes_on_the_results": {"notes": ["In the calculated order, spins are parallel out to 7.22 Å, and opposed in all of the U1–U2 pairs at 8.11 Å and in all of the U2–U2 pairs at 8.12 Å. An element's sites are numbered as they come in the structure. The real crystal's pattern can be another.", "It isn't an altermagnet, since a translation takes one spin's atoms to the other's, which makes the two spins' bands the same at every k-point. None of the orders that were searched is one.", "The remaining notes are on the crystal's structure and ground state.", "The magnetic order is undecided, since the lowest states are too close to rank with confidence.", "Spin–orbit coupling takes the ground state's density of states at the Fermi level from 0.49 to 0.35 per eV per atom."]}}